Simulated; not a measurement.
{"formula": "Ti12AuGa3", "space_group": "Pmmm", "property": "relaxed structure and formation energy", "method": {"name": "r²SCAN", "program": "dft", "known_error": "On alloys and other crystals with few anions or none in our tests, it missed measured formation enthalpies by 0.05 eV per atom and volumes by 1.5% on average. Its competing phases and elements may have used any of our builds. Put on one zero, their energies agreed within 0.13 meV per atom in nine of ten, but about one magnetic run in fifty ended in another state."}, "notes": ["A learned potential took the relaxation's first steps, and DFT finished it. No distortion of lower symmetry was looked for, except any that an order of spins or orbitals brings, so the crystal may be unstable against one.", "The values with spin–orbit coupling rest on a further run, with no atom moved and the spins started along c. All the others leave it out.", "The hull is built from a list of measured and predicted phases of these elements, in the same method. Most of those were relaxed by a learned potential and then loosely by DFT, which in a few left the potential's cell as it was.", "In our tests the cohesive energies of 22 transition metals missed by 0.4 eV per atom on average, and a compound carries its elements' errors in proportion.", "The states at the Fermi level are averaged over about 0.1 eV.", "A label such as Ti1 counts that element's sites, in the structure's order.", "The formation energy is relative to ω-Ti (lower in r²SCAN than its usual form), fcc Au and α-Ga.", "Our list of phases has no other structure of this formula, so none was compared."], "caution": "Some of these results are doubtful; see the notes after them.", "structure": {"cell": {"a": 5.061, "b": 5.071, "c": 10.139}, "sites": [["Ti", "2i", 0.2515, 0, 0], ["Ti", "2j", 0.249, 0, 0.5], ["Ti", "2r", 0, 0.5, 0.1246], ["Ti", "2r", 0, 0.5, 0.3754], ["Ti", "4v", 0.5, 0.251, 0.2507], ["Au", "1f", 0.5, 0.5, 0], ["Ga", "1h", 0.5, 0.5, 0.5], ["Ga", "2q", 0, 0, 0.2494]], "relaxed_in": "r²SCAN", "before_relaxation": {"source": "a calculated one from the Alexandria database", "space_group": "Pmmm", "cell": {"a": 5.074, "b": 5.084, "c": 10.148}, "sites": [["Ti", "2i", 0.2506, 0, 0], ["Ti", "2j", 0.2502, 0, 0.5], ["Ti", "2r", 0, 0.5, 0.1258], ["Ti", "2r", 0, 0.5, 0.3758], ["Ti", "4v", 0.5, 0.2503, 0.2503], ["Au", "1f", 0.5, 0.5, 0], ["Ga", "1h", 0.5, 0.5, 0.5], ["Ga", "2q", 0, 0, 0.2498]]}}, "values": {"formation_energy_eV_per_atom": -0.358, "energy_above_hull_meV_per_atom": 0, "cohesive_energy_eV_per_atom": 4.62, "band_gap_eV": 0.0, "states_at_fermi_level_per_eV_per_atom": 0.65, "unenhanced_sommerfeld_coefficient_mJ_per_K2_per_mol_of_atoms": 1.52, "density_g_per_cm3": 6.26, "volume_Å3_per_atom": 16.26, "magnetic_order": "antiferromagnetic", "kind_of_order_is_decided_in_this_method": false, "net_moment_μB_per_formula_unit": 0.0, "formation_energy_with_spin_orbit_eV_per_atom": -0.368, "band_gap_with_spin_orbit_eV": 0.0, "states_at_fermi_level_with_spin_orbit_per_eV_per_atom": 0.65, "dimensions_of_bonding": 3, "is_polar": false, "nearest_neighbours_Å": {"Ti–Ti": 2.51, "Ti–Au": 2.83, "Ti–Ga": 2.83}, "neighbours": {"Ti1 and Ti3": "10 Ti (2 at 2.51 to 2.55 and 8 at 3.10 to 3.11 Å), 2 Au at 2.83 Å and 2 Ga at 2.83 Å", "Ti2 and Ti4": "10 Ti (2 at 2.52 to 2.54 and 8 at 3.10 Å) and 4 Ga at 2.83 to 2.84 Å", "Ti5": "10 Ti (2 at 2.52 to 2.55 and 8 at 3.10 to 3.11 Å), 3 Ga at 2.83 Å and 1 Au at 2.84 Å", "Au": "12 Ti (8 at 2.83 and 4 at 2.84 Å) [icosahedron]", "Ga1 and Ga2": "12 Ti at 2.83 to 2.84 Å [icosahedron]"}, "lowest_mixture_of_other_formulas": [{"formula": "Ti3Ga", "space_group": "P6_3/mmc", "share_of_atoms": 0.5, "formation_energy_eV_per_atom": -0.346, "structure_is_from": "the Materials Project"}, {"formula": "Ti6AuGa", "space_group": "Pm-3", "share_of_atoms": 0.5, "formation_energy_eV_per_atom": -0.367, "structure_is_from": "OQMD"}], "energy_above_that_mixture_meV_per_atom": -2}, "notes_on_the_results": {"notes": ["The magnetic order is undecided, since the lowest states are too close to rank with confidence. DFT often gives a metal weak moments that the real one lacks, so this one's may not be real."]}, "run_times": {"relaxation_and_ground_state": ["The learned potential PET-MAD, first guess at the structure, which DFT may not use (16 atoms): 11 s on 4 vCPUs (AMD EPYC).", "r²SCAN single point (16 atoms, 48 k-points, spin-polarised): 72 s on 4 vCPUs (AMD EPYC).", "r²SCAN single point, 5 runs (32 atoms, spin-polarised, light settings): from 79 s (72 k-points) to 3.6 min (64 k-points) on 16 vCPUs (AMD EPYC), summing to 11 min.", "r²SCAN relaxation, 3 runs (spin-polarised): from 41 s (16 atoms, 144 k-points, 5 steps) to 2.0 min (32 atoms, 72 k-points, 6 steps) on 16 vCPUs (AMD EPYC), summing to 4.0 min.", "r²SCAN single point (16 atoms, 144 k-points, light settings): 12 s on 4 vCPUs (AMD EPYC).", "r²SCAN single point, 34 runs (spin-polarised): from 13 s (16 atoms, 144 k-points, light settings) to 1.7 min (32 atoms, 192 k-points) on 16 vCPUs (AMD EPYC), summing to 23 min.", "r²SCAN single point with band energies (32 atoms, 192 k-points, bands at 111 k-points, spin-polarised): 2.1 min on 16 vCPUs (AMD EPYC).", "r²SCAN single point with density of states (32 atoms, 32 k-points, 256-point k-mesh for the density of states, spin-polarised): 54 s on 16 vCPUs (AMD EPYC).", "r²SCAN+SOC single point with density of states (32 atoms, 32 k-points, 256-point k-mesh for the density of states): 4.5 min on 16 vCPUs (AMD EPYC).", "Together these used 12 vCPU-hours."]}}